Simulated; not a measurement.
{"formula": "K2NaFeO3", "space_group": "Cmme", "property": "surface energy and band edges", "of": {"face": "(0 0 1)", "termination": "half a plane of Na, with K at 1.04 Å beneath it as cut"}, "method": {"name": "r²SCAN+U (U = 2.5 eV on Fe) on a slab, with HSE06 for the band edges that are marked so", "program": "dft", "known_error": "Magnets with a gap are untested, and on ten faces of other crystals ionisation energies were on average 0.8 eV too low in r²SCAN and 0.4 eV off in HSE06, and up to 1.7 and 1.1 too low. No slab in those tests had a U."}, "notes": ["The slab was started in the crystal's magnetic order, and no other was tried at the face.", "The band edges are the crystal's own, and leave out the face's states in the gap.", "The moments are sizes, for each element's outermost atoms, however deep those lie. Each is within a sphere whose radius is about 0.4 of its atom's shortest bond, so a change in that bond at the face changes the value by that alone.", "The cut leaves half of one plane on each side, and a face that ends in a whole plane can have very different values.", "The cut breaks 11.7 K–O (2.78 Å) and 11.7 Na–O (2.31 Å) bonds per nm², for the two new faces together.", "With a U, the d or f electrons at a face may have several states, and no other was sought.", "The slab is bare and stoichiometric. A learned potential (PET-OMat) chose its cut and starting positions, from which r²SCAN+U relaxed it, with its middle held. A reconstruction may have been missed.", "The remaining notes are on the crystal's structure and ground state.", "In our tests on oxides, the gap in r²SCAN with a U missed measured ones by 0.5 eV on average, and was about as often too wide as too narrow.", "r²SCAN+U can choose the wrong magnetic order, or give one to a crystal that really has none."], "caution": "Some of these results are doubtful; see the notes after them.", "structure": {"cell": {"a": 6.209, "b": 10.982, "c": 6.671}, "sites": [["K", "4a", 0.25, 0, 0], ["K", "4g", 0, 0.25, 0.3433], ["Na", "4b", 0.25, 0, 0.5], ["Fe", "4g", 0, 0.25, 0.8342], ["O", "4e", 0.25, 0.25, 0], ["O", "8m", 0, 0.1063, 0.6862]], "relaxed_in": "r²SCAN+U (U = 2.5 eV on Fe)", "starting_structure": "a calculated one from the Materials Project", "slab": {"atoms": 84, "thickness_A": 20.0, "surface_cell": {"a": 6.21, "b": 10.98, "gamma": 90.0}}}, "values": {"surface_energy_J_per_m2": 0.77, "ionisation_energy_eV": 2.6, "electron_affinity_eV": -0.49, "ionisation_energy_hse06_eV": 3.18, "electron_affinity_hse06_eV": -0.8, "gap_at_face_eV": 1.33, "filled_surface_states_above_valence_top_eV": 0.15, "empty_surface_states_below_conduction_bottom_eV": 1.61, "tensile_surface_stress_averaged_over_directions_N_per_m": 0.2, "outer_atoms_move_out_from_slab_middle_A": {"Na": -0.37}, "moment_within_spheres_of_topmost_atoms_μB": {"Fe": 3.64}, "their_moment_within_spheres_in_the_crystal_μB": {"Fe": 3.66}}, "ground_state": {"method": "r²SCAN+U", "program": "dft", "energy_above_hull_meV_per_atom": 0, "magnetic_order": "antiferromagnetic"}, "notes_on_the_results": {"notes": ["Relaxing moves K atoms by up to 1.3 Å, so the values are of a face that has rearranged, and may no longer end as it was cut.", "The lowest of the face's empty states lies only 1.12 eV under the vacuum level, and so may reach well outside the face."]}, "run_times": {"this_property": ["The learned potential PET-OMat, first guess at the structure, which DFT may not use (28 atoms): 7 s on 4 vCPUs (Intel Xeon).", "The learned potential PET-OMat, screening and relaxations of candidate slabs, 4 runs: from 1.9 min (at most 96 atoms, 1 face) to 9.7 min (at most 200 atoms, 8 faces) on 16 vCPUs (AMD EPYC), summing to 21 min.", "r²SCAN+U relaxation in a fixed cell, 7 runs (spin-polarised, cell with vacuum): from 78 s (56 atoms, 6 k-points, 5 steps) to 11 min (140 atoms, 6 k-points, 6 steps) on 16 vCPUs (Intel Xeon), summing to 32 min.", "r²SCAN+U single point, 15 runs (spin-polarised): from 13 s (28 atoms, 32 k-points) to 12 min (140 atoms, 12 k-points, cell with vacuum) on 16 vCPUs, summing to 50 min.", "r²SCAN+U single point with band energies, 3 runs (spin-polarised, cell with vacuum): from 3.0 min (84 atoms, 8 k-points, bands at 14 k-points) to 23 min (140 atoms, 12 k-points, bands at 14 k-points) on 16 vCPUs (Intel Xeon), summing to 46 min.", "r²SCAN+U single point with band energies, 2 runs (28 atoms, bands at 1 k-point, spin-polarised): 43 s (16 k-points) and 58 s (24 k-points) on 4 vCPUs (Intel Xeon).", "HSE06 single point with band energies (28 atoms, 16 k-points, bands at 2 k-points, spin-polarised): 59 s on 16 vCPUs (Intel Xeon).", "HSE06 single point, 3 runs (spin-polarised, cell with vacuum): from 4.3 min (56 atoms, 4 k-points) to 21 min (140 atoms, 2 k-points) on 16 vCPUs (Intel Xeon), summing to 41 min.", "Together these used 51 vCPU-hours.", "These runs were for 4 cuts of its faces together."]}}